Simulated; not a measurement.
{"formula": "V3O(PO4)3", "space_group": "P2_1/m", "property": "band gap", "method": {"name": "HSE06, without phonons or spin–orbit coupling", "program": "dft", "known_error": "In our tests on seven magnetic oxides of Ti or V, HSE06's gap was 0.9 to 2.2 eV wider than the measured one."}, "notes": ["The least direct gap is taken within one spin.", "HSE06's band edges were sought on its k-mesh, at points where the ground state's bands lie at or near their edges, and where its own levels pointed to a narrower gap. So a place that symmetry doesn't fix is usually taken from those bands, and is only rough.", "HSE06 can hold up moments and open a false gap in a compound that is really a metal, as many with one d electron or a mixed valence are.", "Coordinates of k are in the reciprocal axes of the conventional cell.", "The remaining notes are on the crystal's structure and ground state.", "r²SCAN+U can choose the wrong magnetic order, or give one to a crystal that really has none."], "caution": "The crystal's structure or ground state is in some doubt; see the notes after the results.", "structure": {"cell": {"a": 7.542, "b": 6.31, "c": 10.158, "beta": 98.84}, "sites": [["V", "2a", 0, 0, 0], ["V", "2e", 0.2112, 0.25, 0.5529], ["V", "2e", 0.6419, 0.25, 0.8143], ["P", "2e", 0.267, 0.25, 0.2282], ["P", "2e", 0.2979, 0.25, 0.8727], ["P", "2e", 0.7872, 0.25, 0.5236], ["O", "2e", 0.0881, 0.25, 0.1302], ["O", "2e", 0.2202, 0.25, 0.3739], ["O", "2e", 0.3414, 0.25, 0.7267], ["O", "2e", 0.496, 0.25, 0.9454], ["O", "2e", 0.6696, 0.25, 0.6314], ["O", "2e", 0.864, 0.25, 0.9083], ["O", "2e", 0.9896, 0.25, 0.5926], ["O", "4f", 0.1976, 0.0507, 0.9], ["O", "4f", 0.2459, 0.552, 0.5614], ["O", "4f", 0.3733, 0.0536, 0.2069]], "relaxed_in": "r²SCAN+U (U = 1 eV on V)", "starting_structure": "a calculated one from the Materials Project"}, "values": {"band_gap_eV": 1.72, "gap_type": "indirect", "valence_top_at": "zone-boundary point k = (0.5, 0, −0.5)", "conduction_bottom_at": "near k = (0.52, 0.42, −0.31)", "least_direct_gap_eV": 1.79, "least_direct_gap_at": "near k = (0.51, 0.34, −0.45)", "sizes_of_the_largest_moments_within_atomic_spheres_μB": {"V": 1.54}}, "ground_state": {"method": "r²SCAN+U", "program": "dft", "energy_above_hull_meV_per_atom": 48, "band_gap_eV": 0.46, "magnetic_order": "ferromagnetic", "kind_of_order_is_decided_in_this_method": false}, "notes_on_the_results": {"notes": ["Both edges belong to the majority spin.", "The remaining notes are on the crystal's structure and ground state.", "The magnetic order is undecided, since the lowest states are too close to rank with confidence."]}, "run_times": {"this_property": ["HSE06 single point with band energies (38 atoms, 18 k-points, bands at 8 k-points, spin-polarised): 2.4 min on 16 vCPUs (AMD EPYC)."]}}